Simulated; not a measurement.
{"subject": "A step of wet etching: the Si–Ge bond of SiH₂(GeH₃)–GeH₃, attacked in water by HF₂⁻, with 2 further water molecules", "context": "The cluster is a free molecule that stands for one site of SiGe, with no lattice to hold it. The etchant is met in buffered and dilute HF. Clusters and etchants are crossed systematically, so this needn't be a workable etch, and one step's rate isn't a film's etch rate.", "cluster_smiles": "[GeH3][SiH2:1][GeH3:2]", "etchant_smiles": "[F-:3].F", "numbered_atoms": "1 is the centre, 2 leaves it, and 3 or an atom like it attacks. Protons on N, O, S and halogens are free to move, so the names are of the starting forms.", "total_charge": -1, "method": {"search": "A learned potential (OrbMol-v2), with a correction for the solvent that we fitted to DFT, searched at random for the complexes, intermediates and saddles, with protons passing directly or by way of the other molecules. It kept only paths on which the named etchant breaks the named bond, though a water may bind the centre too, and which leave the cluster's other bonds whole. So an attack by another of the molecules, on another bond or on a capping group may be faster. Most of that search ran on a quicker network that we taught to copy the potential, which then refined the lowest. All structures are closed shells, so no path by way of radicals, or of the solid's own electrons and holes, was searched.", "structures_and_vibrations": "B3LYP-D4 in PySCF, in a C-PCM continuum of water with SMD's radii (but at least 2 Å for metals), then converged the lowest candidates, followed each saddle downhill to both its ends by relaxations in short steps, and gave the vibrations, by differences of its forces. Its basis is def2-SVP on H to F, and def2-TZVP on heavier atoms without the main groups' f functions, with diffuse functions on N, chalcogens and halogens. Every structure, vibration and energy here is from DFT or beyond. ", "energies": "Final energies are single points by PySCF, in the def2-TZVPD basis with density fitting, in SMD's continuum of water at 25 °C, with SMD18's radii for Br and I and at least 2 Å for each metal. Elements past Kr have def2's scalar-relativistic core potentials, and there is no other relativity, no spin–orbit coupling and no counterpoise correction. The second continuum is C-PCM, with 1.2 times the van der Waals radii (1.32 Å for H, and at least 2.4 Å for metals) and no surface tensions. The values in a vacuum are on the same structures. There most ions with two or more negative charges don't bind their last electrons, which only the basis holds in. CCSD(T) is a composite estimate of its basis limit in a vacuum, with ωB97M-V's solvation energy added: Hartree–Fock in quadruple zeta, MP2's correlation extrapolated from triple and quadruple zeta (both by PySCF), and Psi4's DLPNO-CCSD(T) less its local MP2 in triple zeta, with its normal cut-offs, but for a tight one on pairs and looser ones on triples. The bases are jun-cc-pV(n+d)Z for H, B to F and Al to Cl, cc-pwCVnZ for the d block, and aug-cc-pwCVnZ less its highest diffuse shell for the heavier p block, with core potentials from Cu on. The d block's outer cores and the heavier p block's d shells are correlated, and other cores are frozen. On 14 small reactions of ours, the local approximation was 0.014 eV (0.6% of their mean size) from canonical CCSD(T) on average, and at most 0.04 eV (3%), and bound every complex a little too weakly.", "charges_and_bond_orders": "Charges, Wiberg's bond orders (both in intrinsic atomic orbitals) and frontier levels are ωB97M-V's in SMD. Atoms are numbered by their lines in that point's own structure, and angles are in degrees.", "free_energies": "A free energy adds to each method's energy the zero-point and thermal terms of a rigid rotor and harmonic oscillator, with Grimme's free-rotor entropy for soft modes, at 1 mol/L. Each state is the lowest arrangement that was found for it, with no symmetry number or entropy of conformers, so values are for one bond. Changes of conformer and of hydrogen bonds, the moves of protons away from an intermediate's centre or within the reactants' and products' complexes, and a metal's uptake of water are all taken to be fast.", "barriers_and_rates": "The barrier is the largest rise in free energy along the path, from the separate reactants, their complex, or any intermediate that is reached before that rise's top. B3LYP-D4, with estimated thermal terms, judges which minima off the path are so reached. But where such a minimum seemed deep enough to raise the barrier, and its way in lay within about 30 kJ/mol of that top, ωB97M-V at 25 °C settles it for all methods. Every method's barrier is along the path that is lowest by ωB97M-V, which needn't be its own lowest. Rates are Eyring's, with no tunnelling or recrossing. The continuum is that of pure water at 25 °C at every temperature, which is a rough stand-in for a hot or concentrated bath, and its own entropy is counted in the energy. Bringing molecules together costs a gas's entropy here, so a barrier from the separate reactants probably grows too fast with temperature, by roughly 15 kJ/mol in 100 K, and these rates give no reliable activation energy."}, "known_errors": "These calculations missed their check against measurements, in every method. On 31 measured rates of molecules in water, ωB97M-V's barriers are 13 kJ/mol (17%) off on average, which is over a hundredfold in rate. It orders 49 of 53 clearly different pairs of molecules' rates rightly, but its differences are about as far off as the measured ones are large. Against 19 etch rates of Si, Ge and their compounds, each taken as one site's barrier, it's 27 kJ/mol (30%) off, and orders only 16 of 21 clear pairs rightly, so it doesn't predict selectivities. Its 22 activation energies are 30 kJ/mol (51%) too low on average. No molecule tested an oxidation, fluoride's attack on Si, or any bond of Si or Ge but Si–O, and nothing tested HfO₂, ZrO₂, a low-k film or any III–V compound but AlN. For bonds of Ge, ωB97M-V rightly makes SiGe slower than Si in TMAH, but with a barrier 40 kJ/mol (46%) too high. That of Ge in H₂O₂ is 57 (83%) too high, which wrongly makes it slower than Si there, though it really etches far faster. In our own tests, three new searches in place of the one, with an earlier and less thorough way of following them up, moved 102 barriers by 4 kJ/mol (6%) on average, 13 of them by over 10, and by at most 26. Converging and vibrating the structures again in a triple-zeta basis on every atom moved 21 smaller cases' barriers by 1.2 kJ/mol (1.4%) on average, and by at most 4. The forces leave out the grid's response. Adding it, on a finer grid, moved 34 structures' free energies by 0.3 kJ/mol on average (0.4% of a typical barrier), and by at most 3.", "separate_reactants": {"about": "The zero of every level is the cluster alone at 1 mol/L, and the etchant together with its waters at 1 mol/L, each in the continuum. The etchant's waters are arranged as in a further search, for forms with fewer hydrogen bonds, whose softer vibrations lower the free energy. ", "cluster": {"centre": "Si2", "centre's_charge": 0.28, "centre's_neighbours": [{"atoms": "Si2–Ge3", "group": "GeH₃, which leaves", "length_ang": 2.39, "bond_order": 1.0, "charge": 0.23}, {"atoms": "Si2–Ge1", "group": "GeH₃", "length_ang": 2.391, "bond_order": 1.0, "charge": 0.23, "angle_from_the_leaving_atom": 111}, {"atoms": "Si2–H7", "group": "H", "length_ang": 1.488, "bond_order": 0.96, "charge": -0.12, "angle_from_the_leaving_atom": 110}, {"atoms": "Si2–H8", "group": "H", "length_ang": 1.488, "bond_order": 0.96, "charge": -0.12, "angle_from_the_leaving_atom": 109}], "highest_filled_eV": -9.557, "lowest_empty_eV": 1.316}, "etchant_with_its_waters": {"molecules": "HF₂⁻ + 2 H₂O", "highest_filled_eV": -11.267, "imaginary_modes_counted_as_real_per_cm": ["16i", "4i"]}}, "mechanism": "associative: the centre takes a new group, and the bond breaks afterwards", "lowest_path_found": [{"point": "the reactants' complex", "molecules": "Ge₂SiH₈ + HF₂⁻ + 2 H₂O", "free_energy_at_25_C_kJ_per_mol": {"ωB97M-V": 37.7, "PBE0-D3(BJ)": 38.0, "r²SCAN-D4": 34.2, "LC-ωPBE-D3(BJ)": 39.5, "ωB97M-V in C-PCM": 43.9}, "energy_without_thermal_terms_by_ωB97M-V_kJ_per_mol": -22.8, "centre": "Si2", "centre's_charge": 0.28, "centre's_neighbours": [{"atoms": "Si2–Ge3", "group": "GeH₃, which leaves", "length_ang": 2.389, "bond_order": 1.0, "charge": 0.23}, {"atoms": "Si2–Ge1", "group": "GeH₃", "length_ang": 2.39, "bond_order": 1.0, "charge": 0.23, "angle_from_the_leaving_atom": 110}, {"atoms": "Si2–H11", "group": "H", "length_ang": 1.485, "bond_order": 0.96, "charge": -0.12, "angle_from_the_leaving_atom": 110}, {"atoms": "Si2–H12", "group": "H", "length_ang": 1.489, "bond_order": 0.96, "charge": -0.12, "angle_from_the_leaving_atom": 109}]}, {"point": "saddle 1", "what": "Between the two ends of its descents, Si2–F4 forms.", "unstable_mode_per_cm": "91i", "that_mode_mostly_changes": ["Si2–F4"], "free_energy_at_25_C_kJ_per_mol": {"ωB97M-V": 68.5, "PBE0-D3(BJ)": 72.3, "r²SCAN-D4": 64.6, "LC-ωPBE-D3(BJ)": 78.7, "ωB97M-V in C-PCM": 65.4}, "energy_without_thermal_terms_by_ωB97M-V_kJ_per_mol": 4.7, "centre": "Si2", "centre's_charge": 0.49, "centre's_neighbours": [{"atoms": "Si2–Ge3", "group": "GeH₃, which leaves", "length_ang": 2.389, "bond_order": 0.98, "charge": 0.2}, {"atoms": "Si2–Ge1", "group": "GeH₃", "length_ang": 2.471, "bond_order": 0.85, "charge": 0.08, "angle_from_the_leaving_atom": 96}, {"atoms": "Si2–F4", "group": "F", "length_ang": 2.099, "bond_order": 0.19, "charge": -0.66, "hydrogen_bonds_accepted": 2, "angle_from_the_leaving_atom": 88}, {"atoms": "Si2–H11", "group": "H", "length_ang": 1.484, "bond_order": 0.93, "charge": -0.15, "angle_from_the_leaving_atom": 119}, {"atoms": "Si2–H12", "group": "H", "length_ang": 1.484, "bond_order": 0.93, "charge": -0.15, "angle_from_the_leaving_atom": 119}], "other_imaginary_modes_counted_as_real_per_cm": ["15i"]}, {"point": "intermediate 1", "what": "an adduct", "molecules": "Ge₂SiH₈F⁻ + HF + 2 H₂O", "free_energy_at_25_C_kJ_per_mol": {"ωB97M-V": 64.3, "PBE0-D3(BJ)": 66.5, "r²SCAN-D4": 62.4, "LC-ωPBE-D3(BJ)": 75.9, "ωB97M-V in C-PCM": 58.2}, "energy_without_thermal_terms_by_ωB97M-V_kJ_per_mol": 3.5, "centre": "Si2", "centre's_charge": 0.61, "centre's_neighbours": [{"atoms": "Si2–Ge3", "group": "GeH₃, which leaves", "length_ang": 2.543, "bond_order": 0.76, "charge": -0.0}, {"atoms": "Si2–Ge1", "group": "GeH₃", "length_ang": 2.395, "bond_order": 0.95, "charge": 0.16, "angle_from_the_leaving_atom": 91}, {"atoms": "Si2–F4", "group": "F", "length_ang": 1.849, "bond_order": 0.31, "charge": -0.67, "hydrogen_bonds_accepted": 1, "angle_from_the_leaving_atom": 177}, {"atoms": "Si2–H11", "group": "H", "length_ang": 1.49, "bond_order": 0.9, "charge": -0.17, "angle_from_the_leaving_atom": 90}, {"atoms": "Si2–H12", "group": "H", "length_ang": 1.489, "bond_order": 0.91, "charge": -0.17, "angle_from_the_leaving_atom": 90}]}, {"point": "held point 1", "what": "No lower saddle was found for this part, in which Si2–Ge3 breaks. In its place this is the structure relaxed with Si2–Ge3 held apart, from which DFT falls to the bonded side when it's let go.", "force_left_on_that_bond_eV_per_ang": 0.12, "free_energy_at_25_C_kJ_per_mol": {"ωB97M-V": 84.4, "PBE0-D3(BJ)": 97.2, "r²SCAN-D4": 88.0, "LC-ωPBE-D3(BJ)": 111.3, "ωB97M-V in C-PCM": 78.9}, "energy_without_thermal_terms_by_ωB97M-V_kJ_per_mol": 26.5, "centre": "Si2", "centre's_charge": 0.92, "centre's_neighbours": [{"atoms": "Si2–Ge3", "group": "GeH₃, which leaves", "length_ang": 3.906, "bond_order": 0.06, "charge": -0.4}, {"atoms": "Si2–Ge1", "group": "GeH₃", "length_ang": 2.39, "bond_order": 0.97, "charge": 0.18, "angle_from_the_leaving_atom": 71}, {"atoms": "Si2–F4", "group": "F", "length_ang": 1.647, "bond_order": 0.59, "charge": -0.6, "hydrogen_bonds_accepted": 0, "angle_from_the_leaving_atom": 172}, {"atoms": "Si2–H11", "group": "H", "length_ang": 1.476, "bond_order": 0.92, "charge": -0.16, "angle_from_the_leaving_atom": 82}, {"atoms": "Si2–H12", "group": "H", "length_ang": 1.482, "bond_order": 0.91, "charge": -0.16, "angle_from_the_leaving_atom": 69}]}, {"point": "intermediate 2", "what": "an intermediate with the bond broken and a new group on the centre", "molecules": "GeSiH₅F + GeH₃⁻ + HF + 2 H₂O", "free_energy_at_25_C_kJ_per_mol": {"ωB97M-V": 83.4, "PBE0-D3(BJ)": 97.9, "r²SCAN-D4": 86.2, "LC-ωPBE-D3(BJ)": 111.7, "ωB97M-V in C-PCM": 79.7}, "energy_without_thermal_terms_by_ωB97M-V_kJ_per_mol": 25.2, "centre": "Si2", "centre's_charge": 0.93, "centre's_neighbours": [{"atoms": "Si2–Ge3", "group": "GeH₃, which leaves", "length_ang": 4.022, "bond_order": 0, "charge": -0.41}, {"atoms": "Si2–Ge1", "group": "GeH₃", "length_ang": 2.388, "bond_order": 0.97, "charge": 0.19, "angle_from_the_leaving_atom": 80}, {"atoms": "Si2–F4", "group": "F", "length_ang": 1.652, "bond_order": 0.57, "charge": -0.61, "hydrogen_bonds_accepted": 0, "angle_from_the_leaving_atom": 69}, {"atoms": "Si2–H11", "group": "H", "length_ang": 1.476, "bond_order": 0.92, "charge": -0.16, "angle_from_the_leaving_atom": 61}, {"atoms": "Si2–H12", "group": "H", "length_ang": 1.48, "bond_order": 0.92, "charge": -0.16, "angle_from_the_leaving_atom": 166}]}, {"point": "saddle 2", "what": "Between the two ends of its descents, Si2–F5 forms, H17 moves from O6 to Ge3 and H19 moves from F5 to O6.", "unstable_mode_per_cm": "275i", "that_mode_mostly_changes": ["F5–H19", "O6–H19", "Ge3–H17", "Si2–F5"], "free_energy_at_25_C_kJ_per_mol": {"ωB97M-V": 89.7, "PBE0-D3(BJ)": 102.1, "r²SCAN-D4": 88.0, "LC-ωPBE-D3(BJ)": 112.8, "ωB97M-V in C-PCM": 91.7}, "energy_without_thermal_terms_by_ωB97M-V_kJ_per_mol": 38.5, "centre": "Si2", "centre's_charge": 0.95, "centre's_neighbours": [{"atoms": "Si2–Ge3", "group": "GeH₃, which leaves", "length_ang": 4.275, "bond_order": 0, "charge": -0.3}, {"atoms": "Si2–Ge1", "group": "GeH₃", "length_ang": 2.387, "bond_order": 0.96, "charge": 0.18, "angle_from_the_leaving_atom": 78}, {"atoms": "Si2–F4", "group": "F", "length_ang": 1.692, "bond_order": 0.51, "charge": -0.65, "hydrogen_bonds_accepted": 0, "angle_from_the_leaving_atom": 102}, {"atoms": "Si2–F5", "group": "F", "length_ang": 2.193, "bond_order": 0.2, "charge": -0.61, "hydrogen_bonds_accepted": 1, "angle_from_the_leaving_atom": 79}, {"atoms": "Si2–H11", "group": "H", "length_ang": 1.476, "bond_order": 0.91, "charge": -0.17, "angle_from_the_leaving_atom": 42}, {"atoms": "Si2–H12", "group": "H", "length_ang": 1.478, "bond_order": 0.92, "charge": -0.17, "angle_from_the_leaving_atom": 152}], "other_changing_bonds": [{"atoms": "Ge3–H17", "length_ang": 2.074, "bond_order": 0.32}, {"atoms": "F5–H19", "length_ang": 1.215, "bond_order": 0.34}, {"atoms": "O6–H17", "length_ang": 1.083, "bond_order": 0.57}, {"atoms": "O6–H19", "length_ang": 1.142, "bond_order": 0.49}]}, {"point": "the products' complex", "molecules": "GeSiH₅F₂⁻ + GeH₄ + 2 H₂O", "free_energy_at_25_C_kJ_per_mol": {"ωB97M-V": -49.2, "PBE0-D3(BJ)": -20.5, "r²SCAN-D4": -35.8, "LC-ωPBE-D3(BJ)": -34.5, "ωB97M-V in C-PCM": -43.1}, "energy_without_thermal_terms_by_ωB97M-V_kJ_per_mol": -103.8, "centre": "Si2", "centre's_charge": 0.99, "centre's_neighbours": [{"atoms": "Si2–Ge3", "group": "GeH₄, which leaves", "length_ang": 4.164, "bond_order": 0, "charge": 0.38}, {"atoms": "Si2–Ge1", "group": "GeH₃", "length_ang": 2.4, "bond_order": 0.94, "charge": 0.13}, {"atoms": "Si2–F4", "group": "F", "length_ang": 1.746, "bond_order": 0.44, "charge": -0.68, "hydrogen_bonds_accepted": 0}, {"atoms": "Si2–F5", "group": "F", "length_ang": 1.875, "bond_order": 0.35, "charge": -0.63, "hydrogen_bonds_accepted": 2}, {"atoms": "Si2–H11", "group": "H", "length_ang": 1.484, "bond_order": 0.9, "charge": -0.2}, {"atoms": "Si2–H12", "group": "H", "length_ang": 1.486, "bond_order": 0.9, "charge": -0.19}]}], "barrier": {"at_25_C_kJ_per_mol": {"ωB97M-V": 89.7, "PBE0-D3(BJ)": 102.1, "r²SCAN-D4": 88.0, "LC-ωPBE-D3(BJ)": 112.8, "ωB97M-V in C-PCM": 91.7}, "range_over_the_methods_kJ_per_mol": 24.8, "that_range_as_percent_of_ωB97M-V's_barrier": 28, "by_ωB97M-V_it_runs": "from the separate reactants to saddle 2", "its_parts_by_ωB97M-V_kJ_per_mol": {"energy_in_a_vacuum": -6.9, "the_continuum": 45.4, "zero_point_energy": -4.0, "thermal_enthalpy": -0.9, "minus_T_times_entropy": 56.1}, "the_same_rise_by_the_structures'_B3LYP-D4_kJ_per_mol": 114.2}, "rates": [{"celsius": 25, "barrier_by_ωB97M-V_kJ_per_mol": 89.7, "log10_of_the_rate_per_second_with_1_mol_per_L_of_etchant": {"ωB97M-V": -2.9, "PBE0-D3(BJ)": -5.1, "r²SCAN-D4": -2.6, "LC-ωPBE-D3(BJ)": -7.0, "ωB97M-V in C-PCM": -3.3}, "log10_of_the_dilute_rate_constant_from_the_separate_reactants_by_ωB97M-V_L_per_mol_s": -2.9}, {"celsius": 80, "barrier_by_ωB97M-V_kJ_per_mol": 100.0, "log10_of_the_rate_per_second_with_1_mol_per_L_of_etchant": {"ωB97M-V": -1.9, "PBE0-D3(BJ)": -3.8, "r²SCAN-D4": -1.7, "LC-ωPBE-D3(BJ)": -5.3, "ωB97M-V in C-PCM": -2.2}}], "another_path": {"mechanism": "associative: the centre takes a new group, and the bond breaks afterwards", "points": ["the reactants' complex", "saddle 1", "intermediate 1", {"point": "saddle 3", "what": "Between the two ends of its descents, Si2–Ge3 breaks, H16 moves from F5 to O7 and H19 moves from O7 to Ge3.", "unstable_mode_per_cm": "1203i", "that_mode_mostly_changes": ["O7–H19", "Ge3–H19"], "free_energy_at_25_C_kJ_per_mol": {"ωB97M-V": 103.9, "PBE0-D3(BJ)": 109.3, "r²SCAN-D4": 94.6, "LC-ωPBE-D3(BJ)": 118.9, "ωB97M-V in C-PCM": 103.5}, "energy_without_thermal_terms_by_ωB97M-V_kJ_per_mol": 59.0, "centre": "Si2", "centre's_charge": 0.94, "centre's_neighbours": [{"atoms": "Si2–Ge3", "group": "GeH₃, which leaves", "length_ang": 3.72, "bond_order": 0.04, "charge": -0.15}, {"atoms": "Si2–Ge1", "group": "GeH₃", "length_ang": 2.391, "bond_order": 0.97, "charge": 0.19, "angle_from_the_leaving_atom": 88}, {"atoms": "Si2–F4", "group": "F", "length_ang": 1.647, "bond_order": 0.59, "charge": -0.6, "hydrogen_bonds_accepted": 0, "angle_from_the_leaving_atom": 163}, {"atoms": "Si2–H11", "group": "H", "length_ang": 1.481, "bond_order": 0.92, "charge": -0.16, "angle_from_the_leaving_atom": 59}, {"atoms": "Si2–H12", "group": "H", "length_ang": 1.479, "bond_order": 0.92, "charge": -0.16, "angle_from_the_leaving_atom": 77}], "other_changing_bonds": [{"atoms": "Ge3–H19", "length_ang": 1.886, "bond_order": 0.52}, {"atoms": "F5–H16", "length_ang": 1.282, "bond_order": 0.29}, {"atoms": "O7–H16", "length_ang": 1.098, "bond_order": 0.55}, {"atoms": "O7–H19", "length_ang": 1.223, "bond_order": 0.41}]}, "the products' complex"], "barrier_at_25_C_kJ_per_mol": {"ωB97M-V": 103.9, "PBE0-D3(BJ)": 109.3, "r²SCAN-D4": 94.6, "LC-ωPBE-D3(BJ)": 118.9, "ωB97M-V in C-PCM": 103.5}}, "net_reaction": {"about": "That bond's reaction with the neutral reagent, between separate molecules in the continuum with no explicit water, each at 1 mol/L but for water, which is pure. Against eight measured equilibria, ωB97M-V's net reactions are 28 kJ/mol (109%) too favourable for the four in which HF replaces a borate's OH, and 6 (47%) off on average for the rest. Against the NBS tables (Wagman et al., J. Phys. Chem. Ref. Data 11, Suppl. 2, 1982), ωB97M-V in SMD hydrates a lone HF 14 kJ/mol (43%) too weakly, and a water 4 kJ/mol (16%) too strongly, which by itself makes the side with HF too high.", "smiles": "F + [GeH3][SiH2][GeH3] >> F[SiH2][GeH3] + [GeH4]", "free_energy_at_25_C_kJ_per_mol": {"ωB97M-V": -91.7, "PBE0-D3(BJ)": -72.5, "r²SCAN-D4": -87.4, "LC-ωPBE-D3(BJ)": -81.4, "CCSD(T)": -86.2, "ωB97M-V in C-PCM": -91.9}, "energy_without_thermal_terms_by_ωB97M-V_kJ_per_mol": -83.6}, "other_saddles_or_held_points": {"about": "These are the structures' own B3LYP-D4 energies, with no thermal terms, above the reactants' complex. None is on the paths above.", "list": [{"between": ["intermediate 2", "an intermediate with the bond broken and a new group on the centre"], "is_a_saddle": true, "energy_kJ_per_mol": 71.7, "changing_bonds_ang": ["Si–F 2.18", "F–H 1.23", "O–H 1.13"]}, {"between": ["the products' complex", "an intermediate with the bond broken and a new group on the centre"], "is_a_saddle": true, "energy_kJ_per_mol": 78.1, "changing_bonds_ang": ["Ge–H 2.67"]}, {"between": ["the products' complex", "an intermediate with the bond broken and a new group on the centre"], "is_a_saddle": true, "energy_kJ_per_mol": 112.8, "changing_bonds_ang": ["Ge–H 5.81", "F–H 0.94"]}]}, "starts_in_the_search": 9697, "series": ["Si–GeH₃, with H or GeH₃ on the centre, in which what changes is the number of GeH₃ groups on the centre", "Si(GeH₃)–GeH₃, with H or OH on the centre, in which what changes is the number of OH groups on the centre", "Si(GeH₃)–GeH₃, with H or F on the centre, in which what changes is the number of F groups on the centre", "MH₂ with two M′H₃ groups, one of which leaves, in which what changes is the elements M and M′", "SiH₂(GeH₃)–GeH₃ with each etchant"], "structures_ang": {"the separate cluster": ["Ge -1.961 -0.333 0.190", "Si 0.163 0.576 0.803", "Ge 1.845 -0.081 -0.761", "H -2.370 0.162 -1.212", "H -1.897 -1.874 0.157", "H -3.062 0.081 1.189", "H 0.534 0.108 2.167", "H 0.075 2.062 0.844", "H 1.973 -1.617 -0.805", "H 3.225 0.506 -0.394", "H 1.476 0.410 -2.177"], "the reactants' complex": ["Ge -0.860 -0.489 -2.448", "Si -1.564 0.678 -0.484", "Ge -2.092 -0.867 1.260", "F 2.570 0.904 -0.936", "F 2.289 2.483 0.695", "O 1.286 0.618 2.482", "O 1.848 -1.262 0.437", "H -2.054 -1.245 -3.069", "H 0.232 -1.525 -2.115", "H -0.299 0.477 -3.513", "H -0.502 1.616 -0.041", "H -2.775 1.481 -0.806", "H -2.358 -0.146 2.599", "H -3.362 -1.661 0.886", "H -0.948 -1.878 1.472", "H 1.604 1.377 1.949", "H 1.406 -0.139 1.868", "H 2.430 1.727 -0.117", "H 2.102 -0.513 -0.157", "H 1.048 -1.636 0.038"], "saddle 1": ["Ge -3.604 0.712 0.418", "Si -1.419 -0.364 0.002", "Ge -0.108 1.612 0.285", "F 0.367 -1.394 -0.388", "F 4.053 -0.350 -0.324", "O 2.397 -1.316 1.153", "O 1.968 -0.494 -2.351", "H -3.970 1.877 -0.554", "H -4.823 -0.257 0.298", "H -3.782 1.346 1.832", "H -1.507 -1.335 1.122", "H -1.738 -0.829 -1.370", "H -0.448 2.623 -0.836", "H 1.425 1.426 0.286", "H -0.489 2.303 1.618", "H 3.381 -0.770 0.317", "H 2.627 -2.222 1.410", "H 1.562 -1.388 0.594", "H 1.329 -0.826 -1.678", "H 2.781 -0.353 -1.834"], "intermediate 1": ["Ge 0.770 -1.795 0.387", "Si -0.483 -0.559 -1.239", "Ge -2.629 -1.759 -0.588", "F 1.026 0.373 -1.761", "F 2.322 4.230 -0.549", "O 0.231 1.604 2.082", "O 2.111 1.906 0.107", "H 0.215 -1.528 1.811", "H 0.617 -3.320 0.161", "H 2.291 -1.504 0.449", "H -1.110 0.741 -0.871", "H -0.605 -1.070 -2.632", "H -2.694 -3.318 -0.760", "H -3.123 -1.587 0.892", "H -3.899 -1.304 -1.395", "H 2.220 3.257 -0.279", "H 0.164 0.656 2.285", "H -0.628 1.822 1.686", "H 1.454 1.808 0.841", "H 1.750 1.349 -0.628"], "held point 1": ["Ge 1.283 -1.542 -0.435", "Si 0.285 -0.087 -2.049", "Ge -2.467 -1.219 0.481", "F 1.395 0.192 -3.233", "F 2.783 1.568 -0.660", "O -1.118 1.855 1.047", "O 1.531 2.016 1.390", "H 0.506 -2.871 -0.350", "H 2.728 -1.866 -0.879", "H 1.338 -0.914 0.966", "H -0.103 1.244 -1.542", "H -0.855 -0.719 -2.754", "H -2.718 -2.317 -0.652", "H -2.097 -2.279 1.620", "H -4.009 -1.095 0.897", "H 2.258 1.741 0.177", "H -1.595 2.070 1.864", "H -1.452 0.951 0.793", "H 0.543 1.925 1.266", "H 1.767 1.347 2.053"], "intermediate 2": ["Ge 0.857 -1.255 -1.587", "Si -0.472 -1.962 0.267", "Ge 1.854 0.770 2.084", "F 0.569 -2.671 1.336", "F -2.293 -0.833 -1.405", "O -0.065 2.456 -0.134", "O -2.477 1.399 -0.506", "H 0.650 0.232 -1.920", "H 0.485 -2.084 -2.836", "H 2.354 -1.487 -1.292", "H -1.121 -0.890 1.047", "H -1.419 -3.050 -0.066", "H 2.888 1.590 2.995", "H 2.918 -0.355 1.677", "H 1.250 -0.068 3.308", "H 0.419 2.353 -0.969", "H 0.484 1.940 0.527", "H -2.377 0.121 -1.048", "H -1.566 1.796 -0.364", "H -2.938 1.999 -1.113"], "saddle 2": ["Ge 1.346 0.260 -1.718", "Si 1.679 1.635 0.204", "Ge -0.058 -1.884 1.900", "F 3.331 1.381 0.466", "F -0.458 2.032 -0.085", "O -1.912 0.300 0.579", "O -2.687 -0.726 -2.013", "H 2.643 -0.466 -2.147", "H 0.880 1.113 -2.919", "H 0.270 -0.819 -1.482", "H 1.183 1.178 1.517", "H 1.717 3.098 -0.009", "H 0.426 -1.721 3.407", "H -0.354 -3.445 1.972", "H 1.391 -1.993 1.253", "H -1.802 -0.853 -2.389", "H -1.320 -0.471 1.058", "H -2.551 0.617 1.242", "H -1.218 1.155 0.277", "H -2.508 -0.391 -1.113"], "the products' complex": ["Ge 0.854 -0.717 -1.439", "Si -0.387 -1.566 0.431", "Ge 1.969 1.430 2.109", "F 0.945 -2.556 0.976", "F -1.842 -0.525 -0.129", "O -2.716 -0.729 -2.690", "O -1.677 2.138 0.361", "H 2.386 -0.726 -1.213", "H 0.468 0.728 -1.837", "H 0.609 -1.578 -2.707", "H -0.436 -0.811 1.708", "H -1.268 -2.748 0.249", "H 0.829 1.559 3.134", "H 3.078 2.443 2.447", "H 2.544 0.005 2.150", "H -1.901 -0.876 -3.195", "H 1.428 1.721 0.699", "H -0.734 2.285 0.531", "H -2.410 -0.652 -1.760", "H -1.739 1.175 0.178"], "saddle 3": ["Ge -1.178 1.533 0.350", "Si 0.459 2.085 -1.303", "Ge 2.685 -0.442 0.277", "F -0.088 3.434 -2.074", "F -1.116 -2.643 0.911", "O -3.421 -1.555 1.530", "O 0.008 -1.528 -0.866", "H -2.372 0.804 -0.297", "H -0.588 0.648 1.459", "H -1.692 2.843 0.982", "H 1.768 2.468 -0.728", "H 0.633 1.075 -2.369", "H 3.769 0.214 -0.661", "H 2.700 0.591 1.467", "H 3.553 -1.595 0.915", "H -0.503 -2.058 -0.051", "H -2.543 -1.956 1.293", "H -3.400 -0.675 1.124", "H 1.049 -1.054 -0.435", "H 0.278 -2.191 -1.523"]}, "run_times": ["search by a learned potential (OrbMol-v2) plus a model of solvation, 3 runs (9 to 20 atoms): 15 to 1,418 s each on 16 vCPUs (AMD EPYC, Intel Xeon).", "convergence of saddles, with the descents to their ends, by B3LYP-D4 in C-PCM water, in PySCF, 9 runs (20 atoms): 278 to 1,348 s each on 8 vCPUs (AMD EPYC, Intel Xeon).", "relaxation of the lowest candidates by B3LYP-D4 in C-PCM water, in PySCF, 6 runs (20 atoms): 35 to 357 s each on 8 vCPUs (AMD EPYC, Intel Xeon).", "vibrations by B3LYP-D4 in C-PCM water, in PySCF, 8 runs (20 atoms): 354 to 549 s each on 16 vCPUs (AMD EPYC, Intel Xeon).", "def2-TZVPD single points in PySCF, in four functionals in SMD water, and in ωB97M-V also in C-PCM and a vacuum, 17 runs (2 to 20 atoms): 11 to 491 s each on 4 vCPUs (AMD EPYC, Intel Xeon).", "relaxation of the lowest candidates by B3LYP-D4 in C-PCM water, in PySCF, 5 runs (2 to 11 atoms): 12 to 82 s each on 4 vCPUs (AMD EPYC).", "vibrations by B3LYP-D4 in C-PCM water, in PySCF, 5 runs (2 to 11 atoms): 7 to 201 s each on 4 vCPUs (AMD EPYC).", "search by a learned potential (OrbMol-v2) plus a model of solvation, 3 runs (2 to 8 atoms): 11 to 27 s each on 4 vCPUs (AMD EPYC)."]}